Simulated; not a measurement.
{"step": "SiCl4* → SiCl3* + Cl*", "covered_by": "Si*, 15 in the cell, or 13.0 a nm²", "face": "NiSi₂(111)", "about": "Part of a network of reactions for the thermal atomic layer deposition of NiSi2 on itself. The slab was cut from the crystal at rev-vdW-DF2's lattice (a = 5.437 Å), and is 10.9 Å thick, with its lowest 50% of atoms held and Si outermost. In rev-vdW-DF2 it had the lowest surface energy of 18 endings of 9 low-index faces that aren't polar, each in its smallest cell, at chemical potentials midway between those of the film's equilibria with its two neighbouring solids. In rev-vdW-DF2's tests of this slab with Cl, CO and an adatom, a finer k-mesh than the energies' moved an energy of adsorption by up to 0.02 eV (2.5%), a wider cell (where the site was the same) by 0.009 eV (1.1%), and more held layers by 0.01 eV (1.2%), where the percentages are of those energies' mean size.", "method": "Plane-wave PAW DFT in our DFT code. rev-vdW-DF2 made the structures and vibrations, from starts that learned potentials proposed, and r²SCAN+rVV10, optB88-vdW and RPBE are single points on those structures. optB88-vdW is close kin to rev-vdW-DF2, so their agreement shows little. RPBE has no dispersion, so it binds large fragments too weakly, to the slab and to each other. A star marks what is adsorbed. Energies are electronic, with no zero-point energy unless they say so. PET-MAD ran with D3 dispersion. The slab is Ni36Si72, with its lowest 54 atoms held, in a cell of 1.15 nm² by 30 Å, with a dipole correction. Its k-mesh is 2×2 shifted for structures and 3×3 shifted for energies, which are extrapolated from a Gaussian smearing of 0.2 eV. Each energy had a search for lower electronic states. rev-vdW-DF2's also tested for a magnet, and the other methods have spin only where it found one. In a bond or a structure the slab's atoms are marked (s) and the layer's (l), and z is from the slab's highest atom under the layer alone. Atoms count as bonded within 1.22 times the sum of their covalent radii plus 0.1 Å, and hollows of different stacking aren't told apart. Wavenumbers are with the slab held still, so by the reduced mass the stretch of a bond to one of its atoms is too low, by up to about half where that atom is much the lighter. The layer is held still too, so the stretch of a heavy atom's bond to one of its light atoms can be several times too low. The layer serves as the surface. Its atoms stay near their places in the lowest arrangement found in which all touch the slab, and none of the slab's moves by over about 1.8 Å. Each energy is taken against that layer alone. Whatever the equation names is added to the whole layer. Whether such a layer would form, or last at a process's temperature, isn't tested here. Each reactant and product is at its lowest found, in a cell of its own with the whole layer. But SiCl4* was sought by landing the free molecule, so a lower form may lie behind a barrier. A path may pass through such a form, and the values still count from the given one.", "the_layer_alone_in_rev-vdW-DF2": {"copies_by_their_bonds": {"Si to 1 Si": 7, "Si to 1 Ni and 3 Si": 5, "Si to 1 Ni and 2 Si": 3}, "contacts_of_bonding_length_between_copies": {"Si–Si": 20}}, "search": "The learned potential PET-MAD began 18 scans and 40 guesses with the bonds half made, and refined the lowest. DFT tried 1 of its lowest paths, and a lower one may exist. Moves between sites are taken to be faster than the step.", "known_errors": ["Against 15 barriers of small molecules on Ru, Rh, Ir and NiAl, derived from measurements (three are those of functionals that match molecular beams, one of them RPBE), the mean absolute error was 0.41 eV (46% of the mean size) in rev-vdW-DF2, 0.50 (55%) in r²SCAN+rVV10, 0.35 (39%) in optB88-vdW and 0.16 (18%) in RPBE. On average rev-vdW-DF2 put the 7 from the gas 0.56 eV (77%) too low, the 5 splittings on the surface 0.29 eV (31%) too low and the 3 recombinations 0.28 eV (22%) too high. In rev-vdW-DF2, 29 differences between them of over 0.2 eV (0.87 on average) were 58% off, and 86% had the right sign. So rev-vdW-DF2 missed our pass mark (0.2 eV and 25%, with differences under 50% off and 85% right in sign). RPBE met it. Trends between faces are barely tested. No measured case had a halogen, a precursor or a large ligand, or was on Mo or a silicide.", "That check is of clean faces. Among spectators only two values were checked, water's binding among O on Ru and CO's barrier to burning among O on Rh (with 0.44 of a layer, against the measured 0.5), and the mean absolute error was 0.18 eV (20% of the mean size) in rev-vdW-DF2, 0.33 (37%) in r²SCAN+rVV10, 0.18 (21%) in optB88-vdW and 0.27 (30%) in RPBE. These are too few for a pass.", "A lower arrangement may exist. A fragment that is no step's reactant has seldom had such a start.", "Of 161 random states and tops on covered faces, a search twice as long from another seed found one lower by over 0.1 eV for 29 (18%), by 1.12 eV at most, and only a higher one for 25. It found one for 1 of the 2 that had none.", "In 14 random cases with no spin in the narrower cells, VASP's r²SCAN+rVV10 gave the saddles' heights over their two ends within 0.008 eV of this program's on average (1.0% of their mean size), and 0.04 eV at worst."], "outcome": "The top is a saddle that was converged on DFT's forces, with a negative curvature along its mode. DFT relaxations from its two sides gave the structures before and after it. Those could stop at 0.05 eV/Å, so either may be a shelf and no true minimum. The saddle's mode hardly changes the reacting Si–Cl distance, so it's mainly another motion, such as a turn, a slide or an approach to the slab.", "top_above_the_reactants_eV": {"covered": {"rev-vdW-DF2": 0.48, "r²SCAN+rVV10": 0.57, "optB88-vdW": 0.5, "RPBE": 0.84, "range": "0.36 eV, 60% of their mean size (0.09 eV without RPBE)"}, "clean": {"rev-vdW-DF2": 0.61, "r²SCAN+rVV10": 0.79, "optB88-vdW": 0.62, "RPBE": 1.05}}, "top_above_the_free_molecule_eV": {"covered": {"rev-vdW-DF2": 0.01, "r²SCAN+rVV10": 0.1, "optB88-vdW": -0.1, "RPBE": 1.09, "range": "1.19 eV, 366% of their mean size (0.20 eV without RPBE)", "signs": "differ"}, "clean": {"rev-vdW-DF2": 0.21, "r²SCAN+rVV10": 0.37, "optB88-vdW": 0.1, "RPBE": 1.28}}, "top_above_the_products_eV": {"covered": {"rev-vdW-DF2": 1.47, "r²SCAN+rVV10": 1.65, "optB88-vdW": 1.71, "RPBE": 1.84, "range": "0.37 eV, 22% of their mean size (0.24 eV without RPBE)"}, "clean": {"rev-vdW-DF2": 1.67, "r²SCAN+rVV10": 1.95, "optB88-vdW": 1.69, "RPBE": 1.85}}, "reaction_energy_eV": {"covered": {"rev-vdW-DF2": -0.99, "r²SCAN+rVV10": -1.08, "optB88-vdW": -1.21, "RPBE": -0.99, "range": "0.22 eV, 21% of their mean size (0.22 eV without RPBE)", "signs": "agree"}, "clean": {"rev-vdW-DF2": -1.06, "r²SCAN+rVV10": -1.16, "optB88-vdW": -1.07, "RPBE": -0.8}}, "rise_of_the_top_from_the_clean_face_eV": {"rev-vdW-DF2": -0.2, "r²SCAN+rVV10": -0.27, "optB88-vdW": -0.2, "RPBE": -0.19, "range": "0.08 eV, 37% of their mean size (0.07 eV without RPBE)", "signs": "agree"}, "rates": {"about": "By transition-state theory, at kT/h over the highest in free energy of the top and the two sides, with no tunnelling, diffusion or count of equivalent paths. Where two fragments meet, a constant is per site, and is to be multiplied by both coverages. The adsorbate's atoms vibrate harmonically on a rigid slab, with imaginary modes and those under 50 cm⁻¹ raised to that, which understates the entropy of what is loosely bound. They leave out the layer's own vibrations and the entropy of its arrangements.", "°C": [200, 300, 400], "forward": {"rev-vdW-DF2_zero_point_change_to_the_top_eV": -0.03, "rev-vdW-DF2_prefactor_over_the_top_at_300_°C_per_s": "9.7e+11", "log10_rate_constant_per_s": {"rev-vdW-DF2": [7.1, 8.0, 8.6], "r²SCAN+rVV10": [6.2, 7.2, 8.0], "optB88-vdW": [6.9, 7.8, 8.5], "RPBE": [3.2, 4.8, 5.9], "range": [3.9, 3.2, 2.7], "range_without_RPBE": [0.9, 0.8, 0.6]}}, "backward": {"rev-vdW-DF2_zero_point_change_to_the_top_eV": -0.01, "rev-vdW-DF2_prefactor_over_the_top_at_300_°C_per_s": "1.4e+12", "log10_rate_constant_per_s": {"rev-vdW-DF2": [-3.4, -0.7, 1.3], "r²SCAN+rVV10": [-5.3, -2.2, -0.1], "optB88-vdW": [-5.9, -2.7, -0.5], "RPBE": [-7.3, -3.9, -1.5], "range": [3.9, 3.2, 2.8], "range_without_RPBE": [2.5, 2.0, 1.8]}}, "from_the_gas": {"about": "Of an ideal gas that is trapped at every collision, and then either leaves or takes this step, on 15 sites a nm².", "collisions_per_site_and_s_at_10_Pa": [6200.0, 5600.0, 5200.0], "log10_chance_per_collision": {"rev-vdW-DF2": [-4.2, -4.0, -3.8], "r²SCAN+rVV10": [-5.1, -4.8, -4.5], "optB88-vdW": [-3.0, -3.0, -2.9], "RPBE": [-15.6, -13.4, -11.8], "range": [12.6, 10.4, 8.9], "range_without_RPBE": [2.1, 1.8, 1.6]}}}, "in_rev-vdW-DF2": {"apart": {"SiCl4*": "no bond to the slab", "Cl*": "Cl to 1 Si", "SiCl3*": "Si to 1 Si"}, "along_the_path": {"before": {"eV_against_the_top_on_the_structures_mesh": -0.4, "parting_Si2–Cl5_Å": 2.04, "bonded": "no bond to the slab"}, "top": {"eV_against_the_top_on_the_structures_mesh": 0.0, "parting_Si2–Cl5_Å": 2.15, "bonded": "Si to 1 Si"}, "after": {"eV_against_the_top_on_the_structures_mesh": -0.82, "parting_Si2–Cl5_Å": 3.21, "bonded": "Si to 1 Si; Cl to 1 Si"}}, "at_the_top": {"bonds_to_the_slab_Å": {"Si2–Si(l)": [2.55]}, "own_bonds_Å": {"Cl1–Si2": 2.1, "Si2–Cl3": 2.17, "Si2–Cl4": 2.11, "Si2–Cl5": 2.15}, "bader_charge_e": -0.43, "bader_charges_e": {"Cl1": -0.72, "Si2": 2.44, "Cl3": -0.73, "Cl4": -0.72, "Cl5": -0.7}, "work_function_eV": {"the_layer_alone": 4.69, "with_it": 5.56}, "wavenumbers_cm-1": "32i 18 33 37 75 87 130 136 198 206 228 297 443 455 492", "structure_Å": "Cl1 0.00 0.00 4.77; Si2 2.00 -0.44 4.33; Cl3 2.16 -2.21 3.08; Cl4 2.52 -1.52 6.06; Cl5 3.25 1.23 4.85; Si(l) 1.91 0.80 2.10"}}, "notes": ["SiCl4* is taken as it lands from the gas, with no full bond from its Si to the slab. A form with one may be much lower, and may be the one in which it lands on another face.", "In RPBE the reactant lies above the free molecule at this structure, so barriers and rates from that state mean little there."], "doubts": ["Some of these results are doubtful; see the notes after them."], "notes_on_the_results": {"doubts": ["SiCl3* moves an atom of the slab or the layer by 1.28 Å, so it doesn't simply lie on the face as that was cut."]}, "run_times": ["a search for a fragment's layers with the learned potential PET-MAD (129 atoms): 3,088 s on 16 vCPUs (AMD EPYC).", "anneals by molecular dynamics, and relaxations with a learned potential, and not DFT (123 atoms): 116 s on one shared H100.", "relaxations with a learned potential, and not DFT (123 atoms): 1 s on one shared H100.", "rev-vdW-DF2 relaxation of a slab in our DFT code, 5 runs (123 atoms): 83 to 133 s each on 16 vCPUs (AMD EPYC, Intel Xeon).", "rev-vdW-DF2 single point on a slab in our DFT code, with a search for lower electronic states, 4 runs (123 to 128 atoms): 48 to 545 s each on 16 vCPUs (AMD EPYC).", "a search for a fragment's poses with the learned potential PET-MAD (128 atoms): 1,401 s on 16 vCPUs (Intel Xeon).", "a search for a step's saddles with the learned potential PET-MAD (128 atoms): 4,113 s on 16 vCPUs (Intel Xeon).", "rev-vdW-DF2 search for a saddle and its ends in our DFT code, with the learned potential PET-MAD choosing the steps (128 atoms): 763 s on 16 vCPUs (AMD EPYC).", "r²SCAN+rVV10 single point on a slab in our DFT code, with a search for lower electronic states, 2 runs (123 to 128 atoms): 221 to 547 s each on 16 vCPUs (AMD EPYC, Intel Xeon).", "optB88-vdW single point on a slab in our DFT code, with a search for lower electronic states, 2 runs (123 to 128 atoms): 88 to 178 s each on 16 vCPUs (AMD EPYC, Intel Xeon).", "RPBE single point on a slab in our DFT code, with a search for lower electronic states, 2 runs (123 to 128 atoms): 62 to 67 s each on 16 vCPUs (AMD EPYC).", "rev-vdW-DF2 force constants of an adsorbate by finite differences in our DFT code (128 atoms): 647 s on 16 vCPUs (AMD EPYC)."]}